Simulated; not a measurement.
{"material": "amorphous Si₄O₅N₂", "defect": "Ta in place of Si", "method": "These results are calculated by density functional theory, in the hybrid HSE06 unless a key names another functional. The film is modelled by 6 periodic cells, with no surface, which were chosen from 32 for a low energy, a wide gap and few dangling bonds. First learned NEP potentials quenched them from the melt at about 4 K/ps and a chosen density, with springs against gas molecules, and the learned PET-MAD-S 1.6 annealed those. r²SCAN then aged each by keeping whichever of over 100 local disturbances lowered it, and r²SCAN+rVV10 relaxed it to zero stress. Plain r²SCAN then relaxed its atoms once more. Each site is a random Si atom of a cell. The film only relaxes about the defect, and isn't melted or annealed with it, so an impurity that was there during growth may be bonded otherwise. Our plane-wave PAW DFT code relaxed each charge at fixed volume and spin, first in r²SCAN (500 eV) from distorted starts and from the neighbouring charges' structures, and then in HSE06 (450 eV) from the best of those, at the k-point (¼, ¼, ¼), with Γ too for the band edges. Spin–orbit coupling and zero-point motion are left out. Charged cells have Kumagai and Oba's correction, and vertical levels that of Gake et al., both in our own code, with the film's dielectric constants from perturbation theory in r²SCAN, at Γ in one to three of its cells.", "known_error": "In our tests, mostly on vacancies, H and main-group guests in oxides and nitrides, a site's thermodynamic level in HSE06 moved by 0.05 eV in VASP at the same structures (root mean square), by 0.2 in a cell four times as large, and by 0.2 with 60% more starts, which moved a mean of six sites by 0.1. Most hardly moved, and a few by 1 eV or more. Those starts moved HSE06's vertical levels by 0.4 eV, and formation energies in both HSE06 and r²SCAN by 0.2, apart from two sites in Si₃N₄. Where we compared them, HSE06's gaps of such cells lay from about 1.5 eV under measured ones (SiO₂ and AlN) to about 1 over (Nb₂O₅), so whether a level near an edge is in a real film's gap isn't settled.", "check_against_measurements": "We found no measured level of an identified defect in an amorphous nitride. In HSE06, eleven vertical levels in amorphous oxides were 0.9 eV from measured absorption, photoemission and detrapping energies (root mean square), which misses our bar of 0.6, though an absorption also has the attraction that these leave out. The error in a change was 1.2 eV, against 2.1 for predicting none. HSE06's thermodynamic levels in two silicate glasses failed against redox potentials in melts: under 80% of pairs were in order, and changes were worse than predicting none. A melt compensates each charge and these cells don't, and the errors follow the defect's charge, by about 1 eV for each unit.", "warnings": ["Some of these results are doubtful; see the notes after them."], "definitions": "A level is the Fermi level at which two relaxed charges are equal in energy, whatever barrier lies between them. A vertical level keeps the atoms of its first charge, and has no attraction between electron and hole. Each method's edges are its own highest filled and lowest empty levels of the same cell with nothing added. They can be tail states, and they and the film's own traps can lie on the miscoordinated atoms that a fast quench leaves. U is the level at which a charge gains an electron less that at which it loses one. It is given only at sites where every carrier is on or beside the defect, and the spin on the Ta changes in both steps with no bond between anions made or broken, so its mean needn't be the difference of the mean levels. A carrier counts as spread if under about half of it lies in a sphere of 15 atoms' volume. So small a cell can't hold a shallow, hydrogen-like state. A state with no unpaired electron is spin-restricted. Each method has its own state of each charge, which is the lowest that it found, except that one with a spread carrier has to be 0.7 eV lower to count, and one with a carrier trapped elsewhere 0.5 eV. Charges that weren't tried can be lower, as the film itself can trap further carriers. A bond is any contact within 0.45 Å of the covalent radii's sum that no third atom bridges at over 80°. Formation energies have the Fermi level at the method's own valence edge, and exchange atoms with bcc Ta and Si. They leave out what the glass itself gained, where undoing the defect shows a gain. If the Ta held all the change, its formal valence would be the charge plus 4. An atom's spin or share is that in its Voronoi cell.", "charges_tried": ["+1", "0", "−1"], "site": "6 of 6", "place_angstrom": [8.14, 11.36, 5.52], "bonds_of_the_Si_that_was_there_in_r2scan": "O at 1.59, N at 1.71, N at 1.74, N at 1.77 Å", "the_host_cells_atoms_by_number_of_bonds_in_r2scan": {"N": {"2": 1, "3": 19}, "O": {"2": 50}, "Si": {"3": 1, "4": 39}}, "structure_before_relaxing_made_from_the_r2scan_host": {"lattice_angstrom": [[11.639, 0.125, -0.219], [0.125, 11.409, -0.137], [-0.219, -0.137, 11.221]], "positions_angstrom": {"N1": [8.12, 10.41, 4.03], "N2": [9.36, 0.56, 6.52], "N3": [5.11, 6.68, 9.82], "N4": [4.92, 9.62, 1.82], "N5": [10.39, 4.58, 4.05], "N6": [7.69, 3.04, 0.42], "N7": [8.94, 5.2, 1.93], "N8": [-0.1, 7.8, 9.24], "N9": [3.77, 2.01, 8.81], "N10": [6.03, 2.82, 7.15], "N11": [2.62, 10.43, 1.35], "N12": [6.72, 1.04, 2.52], "N13": [0.15, 7.5, 0.45], "N14": [10.82, 1.34, 8.37], "N15": [5.14, 2.8, 1.83], "N16": [5.77, 8.65, 4.25], "N17": [9.09, 8.79, 10.3], "N18": [6.52, 9.17, 8.76], "N19": [7.24, 10.09, 6.27], "N20": [10.32, 3.21, 6.05], "O21": [1.63, 0.79, 9.92], "O22": [9.0, 10.52, 8.47], "O23": [10.14, 2.74, 1.54], "O24": [1.78, 6.83, 2.58], "O25": [3.99, 0.15, 11.02], "O26": [11.39, 1.98, 3.76], "O27": [6.8, 8.66, 0.02], "O28": [10.94, 6.97, 2.81], "O29": [6.47, 1.94, 9.36], "O30": [1.51, 8.33, 7.02], "O31": [6.81, 4.61, 9.1], "O32": [7.72, 3.83, 5.15], "O33": [6.71, 7.11, 2.31], "O34": [9.65, 4.24, 10.77], "O35": [1.25, 3.5, 5.06], "O36": [3.26, 4.7, 9.05], "O37": [4.26, 7.05, 2.67], "O38": [3.21, 3.71, 6.64], "O39": [8.88, 7.87, 1.41], "O40": [0.13, 2.66, 10.81], "O41": [3.54, 6.96, 7.78], "O42": [3.2, 2.75, 0.05], "O43": [8.24, 10.43, 1.23], "O44": [1.72, 5.82, 6.23], "O45": [9.09, 5.71, 6.29], "O46": [4.17, 9.08, 10.32], "O47": [1.31, 2.94, 8.44], "O48": [11.62, 4.85, 1.42], "O49": [5.34, 0.11, 7.84], "O50": [7.44, 6.06, 0.03], "O51": [4.67, 9.39, 6.62], "O52": [8.29, 7.85, 5.11], "O53": [3.16, 5.06, 4.18], "O54": [0.12, 10.09, -0.1], "O55": [5.31, 2.63, 4.48], "O56": [4.01, 0.62, 3.23], "O57": [0.45, 9.22, 2.4], "O58": [0.14, 0.42, 1.9], "O59": [3.25, 4.86, 1.61], "O60": [8.62, 7.87, 7.78], "O61": [3.39, 7.6, 5.29], "O62": [9.38, 0.69, 2.84], "O63": [10.71, 7.83, 6.32], "O64": [7.2, 1.27, 5.3], "O65": [5.22, 4.52, -0.13], "O66": [11.38, 10.12, 7.49], "O67": [0.38, 5.12, 10.25], "O68": [3.37, 9.87, 4.19], "O69": [2.34, 6.84, 10.17], "O70": [8.63, 2.96, 8.0], "Si71": [11.46, 4.39, -0.17], "Si72": [0.51, 1.89, 9.44], "Si73": [4.17, 3.78, 0.84], "Si74": [3.1, 5.95, 2.8], "Si75": [10.68, 1.49, 2.4], "Si76": [2.38, 4.53, 5.5], "Si77": [6.56, 2.73, 5.54], "Si78": [10.83, 8.68, 10.42], "Si79": [4.06, 10.2, 0.36], "Si80": [3.13, 1.33, 10.28], "Si81": [7.97, 6.51, 1.48], "Si82": [9.78, 2.12, 7.2], "Si83": [5.96, 10.03, 7.37], "Si84": [7.32, 9.12, 4.83], "Si85": [7.12, 3.17, 8.47], "Si86": [9.25, 4.4, 5.37], "Si87": [10.52, 5.41, 2.57], "Si88": [3.54, 6.28, 9.24], "Si89": [11.34, 3.29, 4.67], "Si90": [5.46, 8.11, 2.62], "Si91": [0.43, 7.6, 2.13], "Si92": [6.05, 5.34, 10.33], "Si93": [9.06, 3.79, 0.85], "Si94": [4.32, 8.9, 5.12], "Si95": [8.29, 9.09, 8.79], "Si96": [2.52, 7.18, 6.57], "Si97": [2.87, 3.36, 8.21], "Si98": [8.32, 9.03, 0.45], "Si99": [0.73, 6.69, 10.3], "Si100": [0.03, 8.41, 7.64], "Si101": [8.13, 11.3, 2.59], "Si102": [9.18, 7.32, 6.36], "Si103": [0.88, 10.41, 1.33], "Si104": [5.59, 8.34, 9.97], "Si105": [10.26, 11.23, 7.73], "Si106": [6.69, 2.3, 1.39], "Si107": [5.2, 1.7, 3.16], "Si108": [5.31, 1.65, 8.22], "Si109": [3.7, 10.49, 2.74], "Ta110": [8.14, 11.36, 5.52]}}, "gap_in_hse06_ev": 5.7, "gap_in_r2scan_ev": 4.69, "levels": [{"charges": "+1/0", "above_valence_edge_in_hse06_ev": 3.25, "below_conduction_edge_in_hse06_ev": 2.45, "above_valence_edge_in_r2scan_ev": 2.6}, {"charges": "0/−1", "above_valence_edge_in_hse06_ev": 4.54, "below_conduction_edge_in_hse06_ev": 1.16, "above_valence_edge_in_r2scan_ev": 3.79}], "vertical_levels": [{"from_charge": "+1", "to_charge": "0", "above_valence_edge_in_hse06_ev": 4.51, "below_conduction_edge_in_hse06_ev": 1.19}, {"from_charge": "0", "to_charge": "+1", "above_valence_edge_in_hse06_ev": 1.91, "below_conduction_edge_in_hse06_ev": 3.79}, {"from_charge": "0", "to_charge": "−1", "above_valence_edge_in_hse06_ev": 5.75, "below_conduction_edge_in_hse06_ev": -0.05, "notes_on_hse06": ["Here it lies within the conduction band."]}, {"from_charge": "−1", "to_charge": "0", "above_valence_edge_in_hse06_ev": 1.79, "below_conduction_edge_in_hse06_ev": 3.91}], "u_by_charge_in_hse06_ev": {"0": 1.29}, "states_in_hse06": [{"charge": "+1", "unpaired_electrons": 0, "lowest_of_the_charges_tried_at_fermi_levels": "below 3.25 eV", "formation_energy_in_r2scan_ev": -0.38, "correction_included_in_hse06_ev": 0.49, "bonds_of_the_added_Ta": "O at 1.78, N at 1.92, N at 1.97, N at 2.06, O at 2.35 Å", "unpaired_electrons_tried_in_either_method": [0], "starts": {"HSE06": 1, "r²SCAN": 8}, "largest_force_ev_per_angstrom": 0.033, "relaxed_positions_of_atoms_that_moved_over_0.15_angstrom": {"N1": [7.96, 10.09, 3.66], "N2": [9.66, 0.6, 6.56], "N14": [10.86, 1.41, 8.54], "N16": [5.67, 8.54, 4.23], "N19": [7.29, 10.09, 6.09], "O23": [9.91, 2.6, 1.72], "O26": [11.27, 1.92, 3.9], "O32": [7.72, 3.99, 5.22], "O34": [9.68, 4.11, 10.85], "O40": [0.23, 2.64, 10.99], "O43": [8.41, 10.58, 0.99], "O45": [9.23, 5.79, 6.37], "O49": [5.41, 0.16, 7.6], "O58": [-0.07, 0.31, 2.05], "O62": [9.24, 0.57, 3.23], "O63": [10.61, 8.09, 6.36], "O64": [7.37, 1.47, 5.27], "O65": [5.23, 4.67, -0.04], "O66": [11.54, 10.19, 7.72], "Si72": [0.58, 1.92, 9.58], "Si75": [10.54, 1.41, 2.58], "Si77": [6.56, 2.89, 5.54], "Si82": [9.89, 2.19, 7.32], "Si84": [7.23, 8.99, 4.71], "Si101": [8.03, 11.2, 2.41], "Si105": [10.4, 11.28, 7.86], "Ta110": [8.46, 11.39, 5.18]}}, {"charge": "0", "unpaired_electrons": 1, "carriers": "on or beside the defect", "lowest_of_the_charges_tried_at_fermi_levels": "above 3.25 eV and below 4.54 eV", "formation_energy_in_r2scan_ev": 2.22, "bonds_of_the_added_Ta": "O at 1.84, N at 1.94, N at 2.01, N at 2.08 Å", "atoms_with_most_spin": [{"atom": "Ta110", "spin": 0.74}], "unpaired_electrons_tried_in_either_method": [1], "starts": {"HSE06": 2, "r²SCAN": 9}, "largest_force_ev_per_angstrom": 0.043, "relaxed_positions_of_atoms_that_moved_over_0.15_angstrom": {"N1": [7.87, 10.25, 3.78], "N2": [9.66, 0.68, 6.65], "N10": [6.15, 2.75, 7.08], "N14": [10.87, 1.46, 8.61], "N16": [5.68, 8.5, 4.25], "N19": [7.2, 9.96, 6.2], "O26": [11.24, 1.93, 3.86], "O32": [7.71, 4.17, 5.3], "O40": [0.3, 2.71, 10.99], "O43": [8.24, 10.5, 1.02], "O45": [9.36, 5.87, 6.36], "O62": [9.36, 0.52, 2.87], "O63": [10.6, 8.24, 6.37], "O64": [7.69, 1.71, 4.99], "O65": [5.23, 4.65, -0.03], "O66": [11.6, 10.27, 7.74], "Si72": [0.62, 1.95, 9.6], "Si77": [6.69, 2.89, 5.49], "Si82": [9.92, 2.24, 7.36], "Si84": [7.23, 9.02, 4.75], "Si86": [9.31, 4.54, 5.46], "Si100": [0.05, 8.55, 7.72], "Si101": [8.07, 11.22, 2.44], "Si105": [10.41, 11.33, 7.9], "Ta110": [8.32, 11.44, 5.43]}}, {"charge": "−1", "unpaired_electrons": 0, "carriers": "on or beside the defect", "lowest_of_the_charges_tried_at_fermi_levels": "above 4.54 eV", "formation_energy_in_r2scan_ev": 6.0, "correction_included_in_hse06_ev": 0.18, "bonds_of_the_added_Ta": "N at 1.83, O at 1.94, N at 2.06, N at 2.29, O at 2.29, Si at 2.75 Å", "other_minima": [{"uncorrected_energy_over_this_in_hse06_ev": 0.2, "unpaired_electrons": 0}, {"uncorrected_energy_over_this_in_hse06_ev": 0.31, "unpaired_electrons": 2}], "unpaired_electrons_tried_in_either_method": [0, 2], "starts": {"HSE06": 3, "r²SCAN": 15}, "largest_force_ev_per_angstrom": 0.013, "relaxed_positions_of_atoms_that_moved_over_0.15_angstrom": {"N1": [7.97, 10.36, 3.94], "N2": [10.22, -0.27, 5.98], "N8": [-0.11, 7.65, 9.26], "N10": [6.18, 2.72, 7.12], "N17": [9.13, 9.03, 10.14], "N19": [7.15, 9.93, 6.27], "N20": [10.18, 3.17, 6.09], "O22": [8.97, 10.63, 8.0], "O31": [6.62, 4.58, 9.1], "O32": [7.65, 4.07, 5.19], "O35": [1.16, 3.46, 5.21], "O39": [8.96, 7.9, 1.21], "O45": [9.22, 5.8, 6.31], "O55": [5.41, 2.52, 4.52], "O63": [10.67, 8.02, 6.38], "O64": [7.65, 1.51, 5.08], "O65": [5.17, 4.62, -0.02], "O66": [11.55, 10.06, 8.04], "O67": [0.45, 5.06, 10.37], "O70": [8.71, 3.18, 8.28], "Si77": [6.72, 2.74, 5.49], "Si82": [9.57, 2.13, 7.32], "Si95": [8.27, 9.22, 8.62], "Si98": [8.36, 9.11, 0.32], "Si105": [10.58, 11.21, 7.51], "Ta110": [8.53, 11.41, 5.89]}}], "notes_on_the_results": {"warnings": ["HSE06 often shares a hole between two O in silica, as at five of our six sites of Al there, where spin resonance finds it on one."]}}